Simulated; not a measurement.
{"formula": "Ag2NpI8", "space_group": "C2/m", "property": "Mössbauer parameters", "of": {"nucleus": "237Np"}, "method": {"name": "r²SCAN+rVV10", "program": "dft", "known_error": "In our tests its isomer shifts missed 6 measured ones by 6 mm/s on average, of a range of 92."}, "notes": ["The parameters are for atoms at rest. They are calculated with harder PAW data than usual. Velocities are for the γ ray of 59.54 keV. The coupling is eQVzz, for the ground level's tabulated quadrupole moment Q of +3886 mb (Stone, IAEA, INDC(NDS)-0833, 2021).", "The isomer shift is against NpAl₂, from the density at the nucleus by a straight line that is fitted to the measured shifts of 6 sites. So few sites, of which only one is in a metal, make the known error itself unsure. The one of Np(VI) was missed by 16 mm/s when it was left out of the fit. We haven't compared this nucleus's calculated couplings with measured ones.", "Spin–orbit coupling is left out, which can move the gradients at and beside Np and I. In our tests it moved some heavy elements' by next to nothing, and Bi's in Bi₂Se₃ by over half.", "The gradients are those of the magnetic state, whose order, uneven filling of the orbitals or slight distortion can give a site a gradient or an asymmetry that the structure's symmetry forbids.", "The remaining notes are on the crystal's structure and ground state.", "A partly filled 5f shell has several states in r²SCAN, and a calculation can end in one that is up to 0.1 eV per atom above the lowest, with another gap and another ranking of the magnetic orders.", "The ground state's moments on neptunium are the spins alone, without the orbital moments that spin–orbit coupling brings. The real moments on neptunium, and their order, may be quite different, or they may vanish.", "r²SCAN puts the filled 5f levels of neptunium too high and the empty ones too low, so the real gap may be much wider than r²SCAN's, as it was by 1.5 to 2 eV in our tests of three dioxides.", "r²SCAN+rVV10 can choose the wrong magnetic order, or give one to a crystal that really has none."], "caution": "The crystal's structure or ground state is in some doubt; see the notes after the results.", "structure": {"cell": {"a": 11.672, "b": 11.551, "c": 7.109, "beta": 107.5}, "sites": [["Ag", "4i", 0.1356, 0, 0.603], ["Np", "2a", 0, 0, 0], ["I", "4i", 0.2458, 0, 0.3101], ["I", "4i", 0.4172, 0, 0.8167], ["I", "8j", 0.0873, 0.1927, 0.7964]], "relaxed_in": "r²SCAN+rVV10", "starting_structure": "a calculated one from the Alexandria database"}, "values": {"sites": {"Np": {"isomer_shift_mm_per_s": 4, "quadrupole_coupling_mm_per_s": null}}}, "ground_state": {"method": "r²SCAN+rVV10", "program": "dft", "energy_above_hull_meV_per_atom": 29, "magnetic_order": "antiferromagnetic"}, "notes_on_the_results": {"notes": ["At Np the calculation gives a quadrupole coupling eQVzz of −25.57 mm/s, from Vzz = −13.1 along b and η = 0.58, with Vzz in 10²¹ V/m².", "No quadrupole coupling is given as a value, since the f shell may be partly filled, and this calculation can't be relied on for which of its orbitals are filled.", "No hyperfine field is given, since at Np it usually comes mostly from the 5f electrons' orbital moment, which needs spin–orbit coupling.", "The remaining notes are on the crystal's structure and ground state.", "The crystal's relaxation moved far from the starting structure."]}, "run_times": {"this_property": ["r²SCAN+rVV10 single point with electric field gradients, with its SCF unconverged (22 atoms, 48 k-points, spin-polarised, 800 eV cutoff): 37 min on 32 vCPUs (Intel Xeon).", "r²SCAN+rVV10 single point with electric field gradients (22 atoms, 48 k-points, spin-polarised, 800 eV cutoff): 30 min on 32 vCPUs (Intel Xeon).", "Together these used 36 vCPU-hours."]}}